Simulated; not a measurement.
{"formula": "KTbSiS4", "space_group": "P2_1", "property": "relaxed structure and formation energy", "method": {"name": "r²SCAN+rVV10", "program": "our DFT code"}, "notes": ["A learned potential took the relaxation's first steps, and DFT finished it. No distortion of lower symmetry was looked for, except any that an order of spins or orbitals brings, so the crystal may be unstable against one.", "The hull is built from a list of measured and predicted phases of these elements, in the same method. Most of those were relaxed by a learned potential and then loosely by DFT, which in a few left the potential's cell as it was.", "A label such as S1 counts that element's sites, in the structure's order.", "Tb is calculated as trivalent, with its 4f electrons held in the core, so their moment and levels are left out. Its PAW file is pslibrary's, regenerated with an added f projector that was set by agreement with VASP.", "Holding 4f in the core leaves false steps in formation energy from one lanthanide to the next. The energy above the hull mostly cancels these steps. A frozen 4f shell overstates the lanthanides' contraction. In our r²SCAN tests against measured cells, insulators' volumes were typically 2% too large with Pr or Nd and 1 to 2% too small with Dy to Tm, against 0.5% too large with Y, La or Lu.", "The gap in r²SCAN+rVV10 is usually too narrow, but the 4f levels that are left out, above all Pr's and Tb's, can really lie inside a wide gap, and make the real one narrower still."], "caution": "Some of these results are doubtful; see the notes after them.", "values": {"formation_energy_eV_per_atom": -1.663, "energy_above_hull_meV_per_atom": 0, "band_gap_eV": 3.14, "gap_is_direct": false, "least_direct_gap_eV": 3.19, "density_g_per_cm3": 3.48, "volume_Å3_per_atom": 24.17, "magnetic_order_without_4f_moments": "none", "dimensions_of_bonding": 3, "is_polar": true, "nearest_neighbours_Å": {"Si–S": 2.09, "Tb–S": 2.78, "K–S": 3.17}, "neighbours": {"K": "8 S at 3.17 to 3.55 Å [1 more S at 4.19 Å]", "Tb": "7 S at 2.78 to 2.96 Å", "Si": "4 S (1 at 2.09, 1 at 2.12 and 2 at 2.13 Å) [SiS₄ tetrahedron, angles 102 to 115°]", "S1": "1 Si at 2.12 Å, 2 Tb at 2.79 and 2.96 Å and 1 K at 3.17 Å", "S2": "1 Si at 2.09 Å, 1 Tb at 2.78 Å and 3 K (1 at 3.20, 1 at 3.35 and 1 at 3.55 Å)", "S3 and S4": "1 Si at 2.13 Å, 2 Tb at 2.81 to 2.87 Å and 2 K at 3.27 to 3.44 Å"}, "shortest_distances_of_other_pairs_Å": {"Tb–Si": 3.35, "K–Si": 3.76}, "lowest_mixture_of_other_formulas": [{"formula": "K2Si2S5", "space_group": "C2/c", "share_of_atoms": 0.643, "formation_energy_eV_per_atom": -1.167, "structure_is_from": "OQMD"}, {"formula": "Tb2S3", "space_group": "Pnma", "share_of_atoms": 0.357, "formation_energy_eV_per_atom": -2.447, "structure_is_from": "the Materials Project"}], "energy_above_that_mixture_meV_per_atom": -38}, "structure": {"cell": {"a": 6.371, "b": 6.569, "c": 8.494, "beta": 107.85}, "sites": [["K", "2a", 0.2314, 0, 0.4353], ["Tb", "2a", 0.2705, 0.0184, 0.9492], ["Si", "2a", 0.2815, 0.4836, 0.1788], ["S", "2a", 0.082, 0.4333, 0.9313], ["S", "2a", 0.0856, 0.484, 0.3368], ["S", "2a", 0.4805, 0.7496, 0.2078], ["S", "2a", 0.4774, 0.749, 0.7748]], "relaxed_in": "r²SCAN+rVV10", "before_relaxation": {"source": "a calculated one from the Open Quantum Materials Database", "space_group": "P2_1", "cell": {"a": 6.433, "b": 6.622, "c": 8.67, "beta": 107.64}, "sites": [["K", "2a", 0.2309, 0, 0.435], ["Tb", "2a", 0.2704, 0.0193, 0.9502], ["Si", "2a", 0.2786, 0.4816, 0.1745], ["S", "2a", 0.0797, 0.4256, 0.9326], ["S", "2a", 0.0829, 0.4836, 0.3305], ["S", "2a", 0.4758, 0.7481, 0.2014], ["S", "2a", 0.4785, 0.7502, 0.7776]]}}, "notes_on_the_results": {"notes": ["Through its 7 S, Tb shares edges with 2 Tb and 3 Si, and corners with 2 Tb and 1 Si. Through its 4 S, Si shares edges with 3 Tb, and a corner with 1 Tb. That count leaves out K.", "The formation energy is relative to bcc K, hcp Tb (taken without spin, though weak 5d moments would lower that metal by about 20 meV per atom in r²SCAN with 4f frozen), diamond Si and orthorhombic S₈.", "Learned potentials relaxed some other structures of this formula and put them higher, and DFT didn't calculate them, so one may still be lower. The nearest is in space group P2_1/m, and is estimated to lie about 5 meV per atom higher.", "The relaxed crystal is itself among the listed phases, one built by analogy with a form of KYSiS₄.", "No moments survive from a start with parallel spins.", "The band gap is indirect, from the zone-boundary point k = (0.5, 0, −0.5) to a point near k = (0.44, 0, −0.14). At their nearest, the two edges' k-points lie 0.26 Å⁻¹ apart. The least direct gap lies at the zone-boundary point k = (0.5, 0, −0.5). Here k is in the reciprocal axes of the conventional cell."], "on_the_method": {"known_error": "On compounds with a large volume per atom in our tests, it missed measured formation enthalpies by 0.06 eV per atom and volumes by 1.7% on average. Its competing phases and elements may have used any of our builds. Put on one zero, their energies agreed within 0.13 meV per atom in nine of ten, but about one magnetic run in fifty ended in another state."}}, "run_times": {"relaxation_and_ground_state": ["The learned potential PET-OMat, first guess at the structure, which DFT may not use (14 atoms): 9 s on 4 vCPUs (AMD EPYC).", "Our DFT code, r²SCAN+rVV10 single point (14 atoms, 30 k-points, spin-polarised): 29 s on 4 vCPUs (Intel Xeon).", "Our DFT code, r²SCAN+rVV10 single point (14 atoms, 120 k-points): 13 s on 16 vCPUs (Intel Xeon).", "Our DFT code, r²SCAN+rVV10 relaxation (14 atoms, 30 k-points, 7 steps): 10 s on 16 vCPUs (Intel Xeon).", "Our DFT code, r²SCAN+rVV10 single point with band energies, 2 runs (14 atoms, 30 k-points): 8 s (bands at 26 k-points) and 20 s (bands at 76 k-points) on 16 vCPUs (Intel Xeon).", "Our DFT code, r²SCAN+rVV10 single point with band energies (14 atoms, 30 k-points, bands at 20 k-points): 26 s on 4 vCPUs (Intel Xeon).", "Together these used 18 vCPU-minutes."]}}